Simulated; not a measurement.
{"formula": "Fe3Ni6Rh", "space_group": "P2_1/m", "property": "plasma frequency and Fermi velocity", "method": {"name": "r²SCAN", "program": "The DFT code and BoltzTraP2 26.3.1", "known_error": "In our tests on 28 metals, its plasma frequencies missed the measured ones by 13% in the median and were mostly too high, most of all in the magnets Fe and FeSn, at 1.7 and 2.6 times the measured."}, "notes": ["BoltzTraP2 interpolated the bands from 14344 irreducible k-points. The sums over the Fermi surface are at 300 K, without spin–orbit coupling. The plasma frequency is Drude's, unscreened. All electrons are taken to have one mean free path λ, which isn't calculated. Correlations that make electrons heavier are left out.", "These are the figures of the magnetic order that is given, and can change much with that order.", "The remaining notes are on the crystal's structure and ground state.", "r²SCAN puts the magnetic metals Cr, Fe and Co too low in energy beside many of their compounds, so one that has been made can seem unstable, most of all where that element is among its competing phases.", "r²SCAN can give a metal moments that are too large, or that the real one lacks, and can choose the wrong order."], "caution": "The crystal's structure or ground state is in some doubt; see the notes after the results.", "structure": {"cell": {"a": 6.703, "b": 4.099, "c": 8.745, "beta": 109.2}, "sites": [["Fe", "2e", 0.0905, 0.25, 0.2284], ["Fe", "2e", 0.2986, 0.25, 0.0305], ["Fe", "2e", 0.6936, 0.25, 0.6332], ["Ni", "2e", 0.1077, 0.25, 0.741], ["Ni", "2e", 0.3085, 0.25, 0.5368], ["Ni", "2e", 0.4929, 0.25, 0.3271], ["Ni", "2e", 0.4993, 0.25, 0.8317], ["Ni", "2e", 0.6916, 0.25, 0.1298], ["Ni", "2e", 0.8952, 0.25, 0.9333], ["Rh", "2e", 0.8932, 0.25, 0.4297]], "relaxed_in": "r²SCAN", "starting_structure": "a calculated one from the Alexandria database"}, "values": {"plasma_frequency_eV": 4.56, "rms_fermi_velocity_1e5_m_per_s": 3.58, "resistivity_times_mean_free_path_1e-16_ohm_m2": 13.9, "lowest_plasma_frequency_eV": 4.3, "highest_plasma_frequency_eV": 4.71, "resistivity_times_mean_free_path_along_best_axis_1e-16_ohm_m2": 11.3, "resistivity_times_mean_free_path_along_worst_axis_1e-16_ohm_m2": 16.3, "spin_polarisation_of_current_percent": 88}, "ground_state": {"method": "r²SCAN", "program": "dft", "energy_above_hull_meV_per_atom": 78, "magnetic_order": "ferromagnetic"}, "notes_on_the_results": {"notes": ["The plasma frequency is 4.71 eV along b, 4.67 at 2° from [10−1] and 4.30 at 14° from [101], with a root mean square of 4.56.", "The resistivity times λ is 11.3 × 10⁻¹⁶ Ω m² along b, 15.2 at 7° from c and 16.3 at 7° from the normal to the bc plane, with a harmonic mean of 13.9.", "The mean plasma frequency is 4.43 eV for the majority spin and 1.10 eV for the minority spin, which add in squares. In these sums the two spins have 0.15 and 0.56 states per eV and atom, with root-mean-square velocities of 7.54 and 0.97 × 10⁵ m/s. With one relaxation time, the current's spin polarisation is 88%, in favour of the majority spin.", "The remaining notes are on the crystal's structure and ground state.", "The ground state leaves out spin–orbit coupling, which is strong on Rh, and can change or remove the moments, and with them the order and any gap."]}, "run_times": {"this_property": ["r²SCAN single point with band energies, 126 runs (20 atoms, 384 k-points, spin-polarised): from 52 s (bands at 197 k-points) to 5.1 min (bands at 160 k-points) on 16 vCPUs, summing to 4.8 h.", "BoltzTraP2, band interpolation and Boltzmann transport, 4 runs (20 atoms, 22 bands): from 19 s (95 irreducible k-points) to 32 s (1,826 irreducible k-points) on 4 vCPUs, summing to 1.7 min.", "BoltzTraP2, band interpolation and Boltzmann transport, 2 runs (20 atoms, 22 bands): 81 s (4,983 irreducible k-points) and 6.0 min (14,344 irreducible k-points) on 32 vCPUs.", "Together these used 80 vCPU-hours."]}}